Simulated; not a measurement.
{"formula": "C10H18O4Sn2", "space_group": "P-1", "property": "relaxed structure and formation energy", "method": {"name": "r²SCAN+rVV10", "program": "dft", "known_error": "On molecular and organic crystals with hydrogen in our tests, none with a Hubbard U, it put 14 formation energies 0.1 eV per atom below their measured enthalpies, and made volumes 5% too small, on average. Its competing phases and elements may have used any of our builds. Put on one zero, their energies agreed within 0.13 meV per atom in nine of ten, but about one magnetic run in fifty ended in another state."}, "notes": ["The values with spin–orbit coupling rest on a further run, with no atom moved. All the others leave it out.", "The hull is built from a list of measured and predicted phases of these elements, in the same method. Most of those were relaxed by a learned potential and then loosely by DFT, which in a few left the potential's cell as it was.", "The formation energy leaves out zero-point energy, which matters with so much hydrogen.", "An organic compound can lie far above the hull and still keep, since its bonds change only over high barriers.", "The groups are judged by their atoms' distances, and leave out bonds to metals.", "A label such as Sn1 counts that element's sites, in the structure's order.", "Our list of phases has no other structure of this formula, so none was compared.", "The gap in r²SCAN+rVV10 is typically 20 to 30% too narrow, by our tests."], "caution": "Some of these results are doubtful; see the notes after them.", "values": {"formation_energy_eV_per_atom": -0.279, "energy_above_hull_meV_per_atom": 236, "cohesive_energy_eV_per_atom": 4.32, "band_gap_eV": 3.31, "gap_is_direct": true, "least_direct_gap_eV": 3.31, "density_g_per_cm3": 2.15, "volume_Å3_per_atom": 9.98, "magnetic_order": "none", "formation_energy_with_spin_orbit_eV_per_atom": -0.279, "band_gap_with_spin_orbit_eV": 3.31, "least_direct_gap_with_spin_orbit_eV": 3.31, "covalent_groups_of_non_metals_per_formula_unit": {"CH3": 6, "C4O4": 1}, "dimensions_of_bonding": 2, "is_polar": false, "nearest_neighbours_Å": {"H–C": 1.09, "C–O": 1.25, "Sn–C": 2.12}, "neighbours": {"Sn1 and Sn2": "3 C at 2.12 to 2.14 Å and 2 O at 2.28 to 2.31 Å", "H1, H2, H3, H4, H5, H6, H7, H8, H9, H10, H11, H12, H13, H14, H15, H16, H17 and H18": "1 C at 1.09 Å", "C1, C2, C3 and C4": "1 O at 1.25 Å and 2 C at 1.46 to 1.47 Å", "C5, C6, C7, C8, C9 and C10": "3 H at 1.09 Å and 1 Sn at 2.12 to 2.14 Å", "O1, O2, O3 and O4": "1 C at 1.25 Å and 1 Sn at 2.28 to 2.31 Å (C–O–Sn 126 to 140°)"}, "lowest_mixture_of_other_formulas": [{"formula": "CH4", "space_group": "I-43m", "share_of_atoms": 0.662, "formation_energy_eV_per_atom": -0.258, "structure_is_from": "the Materials Project"}, {"formula": "SnO2", "space_group": "P4_2/mnm", "share_of_atoms": 0.176, "formation_energy_eV_per_atom": -1.953, "structure_is_from": "the Materials Project"}, {"formula": "C", "share_of_atoms": 0.162}], "energy_above_that_mixture_meV_per_atom": 236}, "structure": {"cell": {"a": 6.52, "b": 10.048, "c": 10.996, "alpha": 105.17, "beta": 102.02, "gamma": 90.57}, "sites": [["Sn", "2i", 0.0693, 0.2432, 0.2646], ["Sn", "2i", 0.4358, 0.2569, 0.7883], ["H", "2i", 0.0771, -0.0286, 0.156], ["H", "2i", 0.0533, 0.3545, 0.7195], ["H", "2i", 0.1746, 0.0647, 0.0603], ["H", "2i", 0.1841, 0.4968, 0.4266], ["H", "2i", 0.2054, 0.8192, 0.2887], ["H", "2i", 0.2351, 0.4094, 0.6396], ["H", "2i", 0.2523, 0.7526, 0.6163], ["H", "2i", 0.244, 0.4939, 0.8046], ["H", "2i", 0.3273, 0.471, 0.3017], ["H", "2i", 0.339, 0.0476, 0.2058], ["H", "2i", 0.3344, 0.8536, 0.7787], ["H", "2i", 0.3275, 0.6703, 0.7421], ["H", "2i", 0.3881, 0.2756, 0.0309], ["H", "2i", 0.3784, 0.7642, 0.4121], ["H", "2i", 0.4024, 0.3922, 0.4307], ["H", "2i", 0.3632, 0.7866, 0.9887], ["H", "2i", 0.4052, 0.0999, 0.9466], ["H", "2i", 0.418, 0.9326, 0.393], ["C", "2i", 0.0106, 0.5858, 0.9649], ["C", "2i", 0.0737, 0.0779, 0.4753], ["C", "2i", 0.0899, 0.033, 0.593], ["C", "2i", 0.1504, 0.5262, 0.0571], ["C", "2i", 0.1787, 0.0592, 0.1582], ["C", "2i", 0.2138, 0.3953, 0.7313], ["C", "2i", 0.2707, 0.4234, 0.3678], ["C", "2i", 0.2507, 0.7577, 0.7165], ["C", "2i", 0.3673, 0.8251, 0.3424], ["C", "2i", 0.4703, 0.2056, 0.9666], ["O", "2i", 0.0262, 0.6898, 0.924], ["O", "2i", 0.1662, 0.1728, 0.4488], ["O", "2i", 0.196, 0.0721, 0.7065], ["O", "2i", 0.3323, 0.5529, 0.1261]], "relaxed_in": "r²SCAN+rVV10", "before_relaxation": {"source": "a calculated one from the Materials Cloud three-dimensional crystals database, as copied in the data set Massive Atomic Diversity", "space_group": "P-1", "cell": {"a": 6.702, "b": 10.362, "c": 11.454, "alpha": 101.77, "beta": 102.77, "gamma": 94.14}, "sites": [["Sn", "2i", 0.0479, 0.2596, 0.274], ["Sn", "2i", 0.4411, 0.251, 0.7813], ["H", "2i", 0.0656, 0.0028, 0.1806], ["H", "2i", 0.0786, 0.3515, 0.732], ["H", "2i", 0.1089, 0.0983, 0.0717], ["H", "2i", 0.1687, 0.5033, 0.4212], ["H", "2i", 0.2107, 0.8208, 0.2833], ["H", "2i", 0.2336, 0.3931, 0.6329], ["H", "2i", 0.2665, 0.6891, 0.6178], ["H", "2i", 0.287, 0.4848, 0.7903], ["H", "2i", 0.312, 0.4807, 0.3047], ["H", "2i", 0.3142, 0.0947, 0.2013], ["H", "2i", 0.3165, 0.8551, 0.7122], ["H", "2i", 0.3602, 0.7155, 0.7814], ["H", "2i", 0.364, 0.2585, 0.0037], ["H", "2i", 0.3792, 0.775, 0.4098], ["H", "2i", 0.3795, 0.4052, 0.4348], ["H", "2i", 0.3801, 0.7833, 0.9943], ["H", "2i", 0.3992, 0.0926, 0.935], ["H", "2i", 0.4275, 0.9353, 0.3775], ["C", "2i", 0.0266, 0.5759, 0.9559], ["C", "2i", 0.0644, 0.0822, 0.4759], ["C", "2i", 0.0878, 0.0336, 0.5895], ["C", "2i", 0.1406, 0.5324, 0.0638], ["C", "2i", 0.1469, 0.0935, 0.1689], ["C", "2i", 0.2349, 0.3869, 0.7277], ["C", "2i", 0.2528, 0.4338, 0.3701], ["C", "2i", 0.2621, 0.751, 0.7072], ["C", "2i", 0.3711, 0.8299, 0.3366], ["C", "2i", 0.4586, 0.1981, 0.9526], ["O", "2i", 0.0636, 0.6686, 0.9053], ["O", "2i", 0.1455, 0.1825, 0.4501], ["O", "2i", 0.1919, 0.0721, 0.6988], ["O", "2i", 0.3101, 0.5676, 0.1417]]}}, "notes_on_the_results": {"notes": ["DFT reaches this structure both by itself and after a learned potential has taken the relaxation's first steps. No distortion of lower symmetry was looked for, except any that an order of spins or orbitals brings, so the crystal may be unstable against one.", "The crystal's relaxation moved far from the starting structure.", "The strongest bonds, judged by their lengths, form layers, and the shortest contact between those is H–H at 2.16 Å. Between atoms other than H it is C–C at 3.30 Å.", "The formation energy is relative to grey Sn, H₂ molecules, graphite and O₂ molecules.", "No moments survive from a start with parallel spins.", "The band gap is direct, at Γ."]}, "run_times": {"relaxation_and_ground_state": ["The learned potential PET-MAD, first guess at the structure, which DFT may not use (68 atoms): 60 s on 4 vCPUs (AMD EPYC).", "r²SCAN+rVV10 single point, 3 runs (68 atoms): from 10 s (12 k-points) to 20 s (16 k-points, spin-polarised) on 16 vCPUs (AMD EPYC), summing to 48 s.", "r²SCAN+rVV10 relaxation, 5 runs (68 atoms): from 11 s (12 k-points, 2 steps) to 47 s (16 k-points, 14 steps) on 16 vCPUs (AMD EPYC), summing to 2.1 min.", "r²SCAN+rVV10 single point with band energies, 2 runs (68 atoms, 16 k-points): 18 s (bands at 15 k-points) and 34 s (bands at 74 k-points) on 16 vCPUs (AMD EPYC).", "r²SCAN+rVV10+SOC single point with band energies (68 atoms, 12 k-points, bands at 12 k-points): 26 s on 16 vCPUs (AMD EPYC).", "Together these used 71 vCPU-minutes."]}}